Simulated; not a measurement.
{"formula": "Pb4Ga4GeS12", "space_group": "P-42_1c", "property": "the gap, split-off energies, and Rashba and valley splittings of an insulator", "method": {"name": "a study of the band edges with spin–orbit coupling, starting from the crystal as relaxed in r²SCAN", "program": "dft", "settings": {"functional": "r2SCAN"}, "run_in": "r²SCAN with spin–orbit coupling", "as_run": ["The DFT code calculated the crystal again in r²SCAN with spin–orbit coupling, self-consistently and with no atom moved."], "in_general": "The DFT code finds the band edges self-consistently with spin–orbit coupling, on the ground state's structure. A Rashba or other linear coefficient is half the slope at which the spins' branches part, from where time reversal joins them. In r²SCAN, split-off energies lie typically 5% under the measurements in Carrier and Wei (arXiv:cond-mat/0403409). One giant Rashba splitting matches Sakano's photoemission (arXiv:1205.3005). The gaps are too narrow. The DFT code gives the levels and spins. Our own scripts take their differences and slopes, and take the crystal field out of a split-off energy by Hopfield's model."}, "notes": ["The DFT code calculated the crystal again in r²SCAN with spin–orbit coupling, self-consistently and with no atom moved."], "structure": {"cell": {"a": 12.782, "c": 6.21}, "sites": [["Pb", "8e", 0.0079, 0.3166, 0.4057], ["Ga", "8e", 0.148, 0.764, 0.957], ["Ge", "2a", 0, 0, 0], ["S", "8e", 0.019, 0.6406, 0.9652], ["S", "8e", 0.0923, 0.0966, 0.2294], ["S", "8e", 0.1898, 0.7943, 0.3092]], "relaxed_in": "r²SCAN", "starting_structure": "a measured one from the Crystallography Open Database"}, "values": {"band_gap_with_spin–orbit_coupling_in_r²SCAN_in_eV": 2.36, "split-off_energy_of_the_valence_edge_in_r²SCAN_in_eV": null, "spin_splitting_at_the_valence_edge_in_r²SCAN_in_meV": 0, "linear_coefficient_of_the_valence_edge's_spin_splitting_in_r²SCAN_in_eV_Å": 0.04, "share_of_Rashba's_pattern_in_the_valence_edge's_spins_in_r²SCAN_in_%": 0, "share_of_the_valence_edge's_spins_on_one_axis_in_r²SCAN_in_%": null, "overall_share_of_the_valence_edge's_spins_on_one_axis_in_r²SCAN_in_%": null, "split-off_energy_of_the_conduction_edge_in_r²SCAN_in_eV": null, "spin_splitting_at_the_conduction_edge_in_r²SCAN_in_meV": 111, "linear_coefficient_of_the_conduction_edge's_spin_splitting_in_r²SCAN_in_eV_Å": null, "share_of_Rashba's_pattern_in_the_conduction_edge's_spins_in_r²SCAN_in_%": null, "share_of_the_conduction_edge's_spins_on_one_axis_in_r²SCAN_in_%": null, "overall_share_of_the_conduction_edge's_spins_on_one_axis_in_r²SCAN_in_%": null, "valley_splitting_of_the_valence_edge_in_r²SCAN_in_meV": 0}, "notes_on_the_results": {"notes": ["Band gap with the coupling: 2.36 eV, indirect, from Γ to a point near k = (0.29, 0.29, 0.44), against 2.68 eV without it. Here k is in the reciprocal axes of the conventional cell.", "Without the coupling, neither edge is a threefold level that lies clear of the other bands, so no split-off energy is given.", "Spins at the valence edge: the band's two branches lie within 1 meV of each other. Near Γ they have no splitting that is linear in k, or one with a coefficient under 0.05 eV Å. The fit gives about 0.037, which is too small for this tool to resolve.", "Spins at the conduction edge: the next level's spin isn't opposed to the edge's. The edge and the nearest level with an opposed spin lie 111 meV apart. The edge lies 0.158 Å⁻¹ from A, where time reversal makes them meet, and 41 meV lower than the band there. At A the level is fourfold, or nearly, so no one linear coefficient describes it."]}, "run_times": {"this_calculation": ["r²SCAN+SOC single point with band energies (42 atoms, 12 k-points, with a search for the band edges over many further k-points): 5.4 min on 16 vCPUs (AMD EPYC)."]}}